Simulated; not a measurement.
{"formula": "Pt5As", "space_group": "C2/m", "property": "relaxed structure and formation energy", "method": {"name": "r²SCAN", "program": "our DFT code", "known_error": "On alloys and other crystals with few anions or none in our tests, it missed measured formation enthalpies by 0.05 eV per atom and volumes by 1.5% on average. Its competing phases and elements may have used any of our builds. Put on one zero, their energies agreed within 0.13 meV per atom in nine of ten, but about one magnetic run in fifty ended in another state."}, "notes": ["A learned potential took the relaxation's first steps, and DFT finished it. No distortion of lower symmetry was looked for, except any that an order of spins or orbitals brings, so the crystal may be unstable against one.", "The values with spin–orbit coupling rest on a further run, with no atom moved. All the others leave it out. In our tests on six compounds, our DFT code and VASP differed by 0.01 eV per atom on average in the coupling's effect on the formation energy.", "The hull is built from a list of measured and predicted phases of these elements, in the same method. Most of those were relaxed by a learned potential and then loosely by DFT, which in a few left the potential's cell as it was.", "In our tests the cohesive energies of 22 transition metals missed by 0.4 eV per atom on average, and a compound carries its elements' errors in proportion.", "The states at the Fermi level are averaged over about 0.1 eV.", "A label such as Pt1 counts that element's sites, in the structure's order.", "The formation energy is relative to fcc Pt and black As (not its usual form).", "Our list of phases has no other structure of this formula, so none was compared."], "values": {"formation_energy_eV_per_atom": -0.083, "energy_above_hull_meV_per_atom": 74, "cohesive_energy_eV_per_atom": 5.3, "band_gap_eV": 0.0, "states_at_fermi_level_per_eV_per_atom": 0.66, "unenhanced_sommerfeld_coefficient_mJ_per_K2_per_mol_of_atoms": 1.57, "density_g_per_cm3": 18.74, "volume_Å3_per_atom": 15.51, "magnetic_order": "none", "formation_energy_with_spin_orbit_eV_per_atom": -0.056, "band_gap_with_spin_orbit_eV": 0.0, "states_at_fermi_level_with_spin_orbit_per_eV_per_atom": 0.63, "dimensions_of_bonding": 3, "is_polar": false, "nearest_neighbours_Å": {"Pt–As": 2.47}, "neighbours": {"Pt1": "2 As at 2.54 Å (112° apart) and 9 Pt at 2.80 to 2.98 Å", "Pt2": "1 As at 2.58 Å and 11 Pt at 2.72 to 3.01 Å", "Pt3": "1 As at 2.47 Å and 10 Pt at 2.80 to 3.01 Å [2 more As at 3.25 to 3.29 Å]", "Pt4": "2 As at 2.55 and 2.60 Å and 10 Pt at 2.72 to 3.03 Å", "As": "8 Pt at 2.47 to 2.60 Å"}, "lowest_mixture_of_other_formulas": [{"formula": "Pt5As2", "space_group": "C2/c", "share_of_atoms": 0.583, "formation_energy_eV_per_atom": -0.269, "structure_is_by_analogy": true}, {"formula": "Pt", "share_of_atoms": 0.417}], "energy_above_that_mixture_meV_per_atom": 74}, "structure": {"cell": {"a": 5.6, "b": 7.672, "c": 8.723, "beta": 96.65}, "sites": [["Pt", "4g", 0, 0.1841, 0], ["Pt", "4i", 0.2576, 0, 0.5087], ["Pt", "4i", 0.36, 0, 0.855], ["Pt", "8j", 0.0362, 0.2379, 0.6751], ["As", "4i", 0.2236, 0, 0.2114]], "relaxed_in": "r²SCAN", "before_relaxation": {"source": "a calculated one from the Alexandria database", "space_group": "C2/m", "cell": {"a": 5.657, "b": 7.737, "c": 8.776, "beta": 96.59}, "sites": [["Pt", "4g", 0, 0.186, 0], ["Pt", "4i", 0.2579, 0, 0.5103], ["Pt", "4i", 0.3535, 0, 0.8549], ["Pt", "8j", 0.0343, 0.2386, 0.6743], ["As", "4i", 0.2264, 0, 0.2098]]}}, "notes_on_the_results": {"notes": ["The relaxed crystal is itself among the listed phases, one built by analogy with a form of Pd₅As.", "No lower state came from starting with parallel or opposed spins."]}, "run_times": {"relaxation_and_ground_state": ["The learned potential PET-MAD, first guess at the structure, which DFT may not use (12 atoms): 14 s on 4 vCPUs (AMD EPYC).", "Our DFT code, r²SCAN single point, 2 runs (12 atoms): 21 s (48 k-points, spin-polarised) and 22 s (180 k-points, light settings) on 4 vCPUs.", "Our DFT code, r²SCAN single point, 10 runs (12 atoms): from 9 s to 34 s (both of those: 180 k-points, spin-polarised, light settings) on 16 vCPUs, summing to 2.6 min.", "Our DFT code, r²SCAN relaxation (12 atoms, 240 k-points, 7 steps): 12 s on 16 vCPUs (AMD EPYC).", "Our DFT code, r²SCAN single point with band energies (12 atoms, 252 k-points, bands at 320 k-points): 33 s on 16 vCPUs (Intel Xeon).", "Our DFT code, r²SCAN single point with density of states (12 atoms, 108 k-points, 864-point k-mesh for the density of states): 9 s on 16 vCPUs (AMD EPYC).", "Our DFT code, r²SCAN+SOC single point with density of states (12 atoms, 108 k-points, 864-point k-mesh for the density of states): 55 s on 16 vCPUs (Intel Xeon).", "Together these used 74 vCPU-minutes."]}}